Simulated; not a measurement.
{"formula": "Mg3ZnS4", "space_group": "P-43m", "property": "point defect", "of": {"defect": "Li on Zn's site"}, "method": {"name": "DD-RSH-CAM supercell at one k-point, with the atoms held where r²SCAN left them after a search in PBEsol, and corrected for its size", "program": "VASP 6.6.1, with our DFT code for the band gap and the permittivities, and pydefect 0.10.1 for the correction", "known_error": "Four deep acceptors' levels were 0.4 to 1.2 eV deeper than measured."}, "notes": ["VASP then ran DD-RSH-CAM on four of the defect's structures and on the perfect cell, with the atoms held. Those are the states that were stable in r²SCAN or might become so, and the hybrid hasn't tested any other charge. The valence-band top is the perfect cell's highest level, moved by r²SCAN's step from its k-point to the true top, and the gap of 5.1 eV is DD-RSH-CAM's by our DFT code. DD-RSH-CAM's share of exact exchange falls from 100% at short range to 24% at long range, which is the inverse of the crystal's electronic permittivity, and is half way between at 0.4 Å.", "This Li has no valence electron left to give once the defect's charge is −1, so at +1 the further holes are on the host's atoms. Only the nearest neighbours are listed, so longer bonds may be left out.", "The remaining notes are on the crystal's structure and ground state.", "The gap in r²SCAN is typically 20 to 30% too narrow, by our tests."], "caution": "Some of these results are doubtful; see the notes after them.", "structure": {"cell": {"a": 5.594}, "sites": [["Mg", "3c", 0, 0.5, 0.5], ["Zn", "1a", 0, 0, 0], ["S", "4e", 0.2437, 0.2437, 0.2437]], "relaxed_in": "r²SCAN", "starting_structure": "a calculated one from the Alexandria database"}, "values": {"host_band_gap_eV": 5.1, "stable_charges": [1, -1], "further_charges_may_be_stable": true, "transition_levels": [{"charges": "+1/-1", "above_valence_band_eV": 1.3, "below_conduction_band_eV": 3.8}]}, "ground_state": {"method": "r²SCAN", "program": "our DFT code", "energy_above_hull_meV_per_atom": 35, "magnetic_order": "none"}, "notes_on_the_results": {"notes": ["Charges from +3 to −1 were calculated, in a supercell of 48 atoms whose images lie 9.7 Å apart. There, at one mean-value k-point, away from Γ, VASP relaxed 15 defect structures with PBEsol, and then, with r²SCAN, the best at each charge that the defect held. A relaxation stops, often at its first step in the second functional, once it is predicted to gain under 4 meV more in the first or 8 meV in the second, and that gain is counted. One that runs out of steps may have up to 50 meV left. The size correction (after Kumagai and Oba) uses a static permittivity of 6.8.", "As the Fermi level rises through the gap, the defect's charge goes from +1 to −1. (+1/−1) lies 1.30 eV above the valence-band top and 3.80 eV below the conduction-band bottom. It takes more than one electron at once, but there the charge 0 lies 0.10 eV higher, so near that a negative U isn't shown.", "Counting from the valence-band top, the study from r²SCAN's energies, in HSE06's gap of 4.1 eV, has (+1/0) unsettled at 0.02 eV; (0/−1) at 1.07 eV. That puts (0/−1) 3.03 eV below HSE06's conduction-band bottom. That study's energy at a charge of 0 isn't plain r²SCAN's, whose self-interaction tends to spread a carrier. The trapped hole's energy is taken from its orbital, as calculated in the same structure without that carrier.", "At a charge of −1, it has 4 S at 2.45 Å, where Zn had 4 S at 2.36 Å. At a charge of +1, it has 4 S at 2.33 to 2.46 Å, where Zn had 4 S at 2.36 Å, and lies 0.5 Å off the site, and 2 S atoms have moved 0.9 Å off their sites, and two S have formed a bond of 2.14 Å.", "At a charge of +1, DD-RSH-CAM leaves a force of 0.8 eV/Å, net of any in the perfect cell, on an atom, so that state might gain up to some tenths of an eV by relaxing. With self-interaction taken out, the study in r²SCAN traps a hole 1.07 eV from the valence-band top, at a charge of 0. Methods can differ by half an eV or more on such a carrier, even on one structure."]}, "run_times": {"this_property": ["Our DFT code, r²SCAN DFPT permittivity and Born charges with their ground state (8 atoms, 54 k-points, further k-points of its own for the field's response): 15 s on 4 vCPUs (AMD EPYC).", "Our DFT code, RPA@r²SCAN dielectric matrix at one q-point with its ground state (8 atoms, 4 k-points, 730 empty bands, 150 eV screening cutoff): 6 s on 16 vCPUs (AMD EPYC).", "Our DFT code, DD-RSH-CAM single point (8 atoms, 32 k-points): 12 s on 16 vCPUs (AMD EPYC).", "Our DFT code, r²SCAN single point (8 atoms, 54 k-points): 2 s on 4 vCPUs (AMD EPYC 9R45).", "Our DFT code, HSE06 single point (8 atoms, 32 k-points): 11 s on 16 vCPUs (AMD EPYC).", "Our DFT code, r²SCAN single point with band energies (8 atoms, 108 k-points, bands at 4 k-points): 6 s on 4 vCPUs (AMD EPYC).", "Our DFT code, r²SCAN DFPT Γ-point phonons, permittivity and Born charges with their ground state (8 atoms, 54 k-points, further k-points of its own for the field's response): 38 s on 4 vCPUs (AMD EPYC).", "pydefect, finite-size charge corrections, 21 runs: 2 to 3 s each on 4 vCPUs (AMD EPYC), summing to 49 s.", "Its runs, timed or not, include those on the perfect crystal, and the semilocal search for the defect's structures."]}}